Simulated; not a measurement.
{"material": "amorphous La₄₇Al₂₈Hf₂₅ oxynitride with 44% N", "nominal_atomic_percent": {"Al": 12.01, "Hf": 10.72, "La": 20.15, "N": 25.13, "O": 31.99}, "how_its_cells_were_made": "The learned potential PET-MAD-S 1.6 cooled 6 melts of about 98 atoms (starting temperature 4200 to 4500 K) at 92 to 99 K/ps, with its pressure corrected to DFT's, to 45% of their starting temperature, and then to 300 K in a few ps. VASP, in r²SCAN+rVV10 without spin, then relaxed each glass's atoms and volume at 0 K. Springs kept the hot anions from pairing. So fast a quench leaves more disorder than a real glass has, and the composition may really crystallise or unmix.", "cell": "Number 5 of 6. One cell's values scatter about the glass's.", "atoms_in_the_cell": {"Al": 12, "Hf": 11, "La": 19, "N": 25, "O": 31}, "structure": {"method": "A learned potential's quench, last relaxed in r²SCAN+rVV10 by our DFT code.", "cubic_cell_side_angstrom": 11.314, "positions_angstrom": {"Al": [[10.36, 5.5, 1.28], [4.09, 8.05, 10.14], [5.39, 4.45, 6.17], [1.17, 4.48, 2.13], [4.87, 8.81, 4.59], [0.56, 5.76, 7.77], [9.99, 8.68, 1.42], [3.19, 6.02, 7.99], [7.98, 8.92, 3.86], [1.69, 6.06, 10.56], [9.99, 10.73, 3.87], [6.44, 6.6, 5.28]], "Hf": [[2.34, 6.25, 5.12], [1.66, 8.93, 11.08], [1.82, 0.2, 5.51], [4.61, 1.05, 6.12], [9.67, 10.85, 10.12], [0.44, 8.4, 6.63], [10.06, 1.25, 7.52], [1.67, 11.3, 8.83], [6.44, 6.92, 8.39], [3.87, 2.66, 11.06], [7.01, 1.73, 8.3]], "La": [[5.27, 11.04, 10.15], [9.61, 7.2, 9.74], [10.2, 6.23, 4.53], [2.07, 3.02, 7.3], [11.13, 2.68, 4.16], [7.49, 2.31, 4.79], [8.22, 0.86, 1.51], [1.28, 0.66, 1.13], [3.69, 9.2, 7.29], [7.13, 8.5, 0.93], [3.97, 3.08, 3.29], [8.77, 4.6, 7.43], [7.86, 10.05, 7.1], [7.75, 5.12, 2.78], [4.22, 6.36, 2.0], [1.79, 9.04, 3.27], [4.77, 11.0, 2.6], [6.93, 4.12, 11.08], [10.83, 3.28, 10.36]], "N": [[6.65, 5.66, 6.86], [10.82, 4.71, 2.92], [5.58, 2.28, 10.04], [5.76, 5.0, 4.35], [4.44, 7.09, 8.65], [8.22, 1.08, 6.64], [1.96, 7.15, 7.12], [0.71, 5.13, 0.49], [3.05, 0.83, 7.54], [10.09, 10.66, 8.14], [2.99, 7.25, 0.07], [2.01, 5.04, 8.99], [0.55, 11.05, 3.91], [3.75, 10.37, 4.99], [9.25, 9.16, 11.05], [6.19, 9.08, 3.31], [5.82, 2.73, 6.73], [9.03, 9.8, 2.54], [1.42, 10.12, 7.05], [3.59, 7.52, 4.19], [9.36, 6.97, 1.7], [3.09, 9.68, 9.64], [8.79, 2.67, 8.83], [2.9, 2.02, 5.11], [0.73, 7.59, 4.78]], "O": [[0.65, 7.49, 10.02], [10.12, 1.08, 0.19], [4.22, 4.25, 0.88], [3.68, 5.03, 6.52], [9.12, 4.02, 5.14], [2.42, 5.11, 3.29], [2.77, 10.15, 1.31], [5.78, 8.17, 6.02], [9.1, 9.7, 5.1], [5.69, 11.19, 7.57], [7.93, 7.17, 4.45], [7.53, 5.74, 9.54], [10.6, 5.0, 8.81], [7.93, 8.18, 8.39], [5.49, 1.3, 4.15], [3.96, 1.54, 1.37], [6.4, 6.13, 1.24], [0.7, 4.83, 6.15], [0.41, 8.86, 1.41], [6.37, 10.87, 0.91], [9.34, 1.11, 3.64], [9.2, 4.44, 0.39], [7.66, 0.06, 9.54], [0.41, 1.74, 8.74], [1.46, 2.73, 2.25], [5.7, 8.66, 10.46], [0.23, 1.57, 6.16], [0.54, 10.59, 10.49], [2.36, 1.49, 10.46], [10.47, 6.97, 7.28], [7.26, 2.94, 2.06]]}}, "density": {"method": "The volume that VASP's r²SCAN+rVV10 gave after the learned potential's quench.", "known_error": "It was 4% from the measured density (root mean square) in 45 oxide glasses and dense films.", "g_per_cm3": 6.62}, "thermal_conductivity": {"method": "Calculated by the harmonic theory of Allen and Feldman, in r²SCAN+rVV10 without spin, by our plane-wave PAW DFT code. That relaxed the cell's atoms again at its volume, to 0.003 eV/Å, and found its force constants by perturbation theory, at 500 eV and Γ. They were interpolated to 4×4×4 wavevectors, with the long-ranged forces of the Born charges. A mode's diffusivity sums its couplings to the others by the heat flux, and we gave that sum's delta function a Gaussian's standard deviation of 1.1 meV, which is four spacings of the lower half of the modes. The modes have Bose–Einstein statistics, and the structure is frozen at every temperature. Anharmonicity, the long free paths of sound waves, any electrons' heat and a film's interfaces are left out.", "known_error": "It usually reads low, and it failed its check on films. For about 55 bulk oxide glasses at room temperature, it gave a median 0.8 of the measured value, and 0.65 to 1.1 for eight in ten. About a quarter of those were measured as diffusivities, which we multiplied by our own heat capacities. For 19 oxide and nitride films the median was 0.8 too, but that range was 0.5 to 1.6, and it predicted the changes between one laboratory's films no better than assuming none. In–Zn and In–Ga–Zn oxides read 0.45 to 0.75, and no oxide of Hf or Zr could be checked. Other temperatures are nearly unchecked, and the cold values can be much lower still, as Si₃N₄'s was at 100 K.", "cautions": ["Some of these results are doubtful; see the notes after them."], "at_300_k_w_per_m_k": 0.75, "along_x_y_and_z_at_300_k_w_per_m_k": [0.78, 0.746, 0.724], "by_temperature_w_per_m_k": {"100 K": 0.396, "150 K": 0.531, "200 K": 0.63, "250 K": 0.7, "300 K": 0.75, "400 K": 0.811, "500 K": 0.845, "600 K": 0.865}, "notes_on_the_results": {"cautions": ["In this cell, some interpolated modes away from Γ are imaginary, and are left out."]}}, "dielectric_response": {"method": "Perturbation theory in r²SCAN+rVV10 by our DFT code, on a shifted 2×2×2 mesh, with the ions' part from the harmonic modes at Γ. One soft mode can dominate that part in a cell.", "known_error": "These weren't themselves checked against measurements. In 356 oxide cells both constants were a median 2% above those of a method in VASP, whose static constant erred by about 25% against measured oxides. That one was 1.6 to 1.8 times too high for five of nine films with much La or Zr, and only 0.4 to 0.6 of the four highest measured constants, those of Nb₂O₅, SrTa₂O₆, LaLuO₃ and a bismuth borate.", "electronic_dielectric_constant": 5.1, "static_dielectric_constant": 25.4, "mean_born_charges_e": {"Al": 2.62, "Hf": 4.43, "La": 4.11, "N": -3.04, "O": -2.66}}, "run_times": ["r²SCAN+rVV10 relaxation, perturbation theory with a field and Allen–Feldman sums in our DFT code (98 atoms): 674 s on 16 vCPUs (AMD EPYC)."]}